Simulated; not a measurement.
{"reaction": "TaF5(NH2Me) → TaF5 + MeNH2", "what": "Loss of NH2Me from pentafluoro(methylamine)tantalum as a neutral molecule, in the gas", "ligands": {"NH2Me": "methylamine"}, "about": "Each species is calculated as one uncharged molecule in vacuum, in its lowest form found, whatever its form in a real solid, liquid or vapour. Molecules are chosen to fill series, and some have never been made.", "series": ["Loss of L from TaF5L as a neutral molecule, in the gas"], "method": {"program": "Our DFT code, in Gaussian basis sets, with all electrons and scalar relativity (X2C).", "structures": "Shapes, conformers and spins were searched with the learned potential OrbMol-v2. The lowest few of each spin were then relaxed in PBE0-D3(BJ), which also gave the harmonic vibrations. That used x2c-TZVPPall on C and H, and the energies' basis on other atoms.", "energies": "Single points on those structures, each with a search for lower electronic states, in x2c-TZVPPall (quadruple zeta from K on) with added diffuse functions, and with no counterpoise correction. Open shells are unrestricted, and so is a singlet where that lowers it. Each species has the spin that is lowest in ωB97M-V, which is the main method. ωB97M(2) is a double hybrid.", "CCSD(T)": "On restricted Hartree–Fock orbitals, in x2c-TZVPPall, plus MP2's change on going to x2c-QZVPPall with added diffuse functions. Hf to Hg instead have cc-pwCVTZ-PP and cc-pwCVQZ-PP, with core potentials. The valence is correlated, with any shells just under it, and the rest is frozen. It isn't extrapolated to a complete basis.", "ωB97M-V in PySCF": "A repeat in a second code, PySCF, on the same structures, in def2-TZVPPD, which has core potentials beyond Kr and otherwise no relativity.", "thermal_terms": "An ideal gas at 1 bar, of rigid rotors with PBE0-D3(BJ)'s unscaled harmonic vibrations. The entropy of modes under about 100 cm⁻¹ is damped by Grimme's formula. Only one conformer counts, so entropies and free energies of floppy molecules are rough. All the methods share these terms, and the spin–orbit shift.", "charges_and_bond_orders": "Intrinsic charges and spin populations come from our DFT code's own form of intrinsic atomic orbitals, and bond orders are Wiberg–Mayer indices in similar orbitals.", "spin_orbit_coupling": "Its shift is that of self-consistent two-component PBE0, in a triple-zeta basis with spin–orbit core potentials on heavy atoms. A light degenerate radical has its first-order lowering instead, and a free F, Cl or Br atom has its hydride's shift plus that lowering (an atom's from our DFT code's built-in PBE atom)."}, "check_against_measurements": "This reaction counts as unchecked, as the check had too few cases like it. On 25 measured binding enthalpies of neutral ligands (mostly CO on transition metals, and amines and ethers on group 13), ωB97M-V is off by a mean of 13 kJ/mol (12%), and misses the marks that were set beforehand.", "check_of_the_search": "Of 139 random reactions that were searched again, with 2.5 times the effort and other random starts, 0 of 263 species and 2 of 32 saddles came out over 4 kJ/mol lower. The largest fall in a barrier was 41 kJ/mol (13%). The reaction enthalpies moved by a mean of 0.1 kJ/mol (0.04%). That leaves out 1 whose repeat hadn't ended.", "products_less_reactants": {"enthalpy_at_298_K_kJ_per_mol": {"ωB97M-V": 143.1, "PBE0-D3(BJ)": 135.7, "r²SCAN-D4": 137.9, "ωB97M(2)": 146.9, "CCSD(T)": 147.1, "ωB97M-V in PySCF": 143.6}, "agreement": "The 6 values agree on its sign. They span 11 kJ/mol, or 8% of ωB97M-V's.", "its_parts_kJ_per_mol": {"ωB97M-V electronic energy": 152.7, "spin–orbit shift": -0.5, "PBE0-D3(BJ) zero-point energy": -10.3, "heating to 298 K": 1.2}, "PBE0-D3(BJ)_entropy_at_298_K_J_per_mol_K": 153, "ωB97M-V_Gibbs_energy_at_1_bar_kJ_per_mol": {"298 K": 97, "500 K": 66, "700 K": 35}, "D3(BJ)_dispersion's_part_of_PBE0's_value_kJ_per_mol": 11.4}, "the_broken_bond_in_PBE0-D3(BJ)": {"ligand": "NH2Me", "distances_Å": {"Ta–N": 2.311}, "bond_order": 0.38, "relaxed_force_constant_N_per_m": 127, "ligand's_intrinsic_charge_e": 0.23, "ligand's_Bader_charge_e": 0.15, "electronic_energy_to_part_the_unrelaxed_fragments_kJ_per_mol": 185, "their_relaxation_afterwards_kJ_per_mol": {"the rest": -38, "the ligand": -2}}, "ceilings_on_the_rate": {"method": "A rough ceiling, as no path was searched: the equilibrium constant, times the rate at which the two products would rejoin if every collision of hard spheres 5 Å across did so, and at most kT/h. A barrier to rejoining, a change of spin or the need to line up makes the real rate lower, perhaps by powers of ten. It's the forward rate alone, in the high-pressure limit, so a small molecule at a reactor's pressure can be far slower, and a surface far faster. The rates aren't checked against measurements, and an error of 10 kJ/mol changes one 8-fold at 300 °C. The methods share their entropies, whose error can be tenfold too, and isn't in the spread.", "200 °C": {"log10_of_the_rate_per_s": {"ωB97M-V": 2.1, "PBE0-D3(BJ)": 2.9, "r²SCAN-D4": 2.7, "ωB97M(2)": 1.7, "CCSD(T)": 1.7}, "spread_across_methods_in_powers_of_ten": 1.3, "in_ωB97M-V": {"set_by": "the products' parting", "ΔH_kJ_per_mol": 141, "log10_of_the_prefactor_of_exp(−ΔH/RT)_per_s": 17.7}}, "300 °C": {"log10_of_the_rate_per_s": {"ωB97M-V": 4.9, "PBE0-D3(BJ)": 5.5, "r²SCAN-D4": 5.3, "ωB97M(2)": 4.5, "CCSD(T)": 4.5}, "spread_across_methods_in_powers_of_ten": 1.0, "in_ωB97M-V": {"set_by": "the products' parting", "ΔH_kJ_per_mol": 140, "log10_of_the_prefactor_of_exp(−ΔH/RT)_per_s": 17.6}}, "400 °C": {"log10_of_the_rate_per_s": {"ωB97M-V": 6.7, "PBE0-D3(BJ)": 7.3, "r²SCAN-D4": 7.1, "ωB97M(2)": 6.5, "CCSD(T)": 6.4}, "spread_across_methods_in_powers_of_ten": 0.9, "in_ωB97M-V": {"set_by": "the products' parting", "ΔH_kJ_per_mol": 138, "log10_of_the_prefactor_of_exp(−ΔH/RT)_per_s": 17.5}}}, "species": [{"species": "TaF5(NH2Me)", "name": "pentafluoro(methylamine)tantalum", "formula": "CH5F5NTa", "spin": "singlet", "starts_relaxed": {"by the learned potential": 40, "by DFT, until clearly higher": 2}, "in_PBE0-D3(BJ)": {"bonds_to_the_centre": [{"ligand": "F", "count": 1, "distances_Å": {"Ta–F": 1.853}, "bond_order": 0.84, "relaxed_force_constant_N_per_m": 478, "ligand's_intrinsic_charge_e": -0.45}, {"ligand": "F", "count": 4, "distances_Å": {"Ta–F": 1.881}, "bond_order": 0.77, "relaxed_force_constant_N_per_m": 414, "ligand's_intrinsic_charge_e": -0.49}, {"ligand": "NH2Me", "count": 1, "distances_Å": {"Ta–N": 2.311}, "bond_order": 0.38, "relaxed_force_constant_N_per_m": 127, "ligand's_intrinsic_charge_e": 0.23}], "angles_degrees": {"F–Ta–F": [88, 89, 99, 162, 163], "F–Ta–N": [81, 82, 179]}, "centre's_charge_e": {"intrinsic": 2.2, "Bader": 3.26}, "dipole_moment_D": 5.15, "highest_filled_level_eV": -10.06, "orbital_gap_eV": 8.5, "zero_point_energy_kJ_per_mol": 208.4, "entropy_at_298_K_J_per_mol_K": 437, "strongest_harmonic_infrared_bands_[cm⁻¹,km/mol]": [[230, 58], [636, 248], [660, 198], [678, 142], [1060, 75]], "atoms_Å": "Ta 0.000 0.000 0.000; F 1.771 0.542 0.063; F 0.221 -1.578 -1.000; F -0.766 1.406 0.994; F -0.514 0.894 -1.574; F -0.040 -1.051 1.564; C -2.761 -1.158 -1.324; N -2.214 -0.660 -0.052; H -3.813 -1.432 -1.228; H -2.653 -0.384 -2.080; H -2.186 -2.026 -1.638; H -2.309 -1.367 0.671; H -2.747 0.143 0.268"}}, {"species": "TaF5", "name": "tantalum pentafluoride", "formula": "F5Ta", "spin": "singlet", "starts_relaxed": {"by the learned potential": 16, "by DFT, until clearly higher": 3}, "in_PBE0-D3(BJ)": {"bonds_to_the_centre": [{"ligand": "F", "count": 2, "distances_Å": {"Ta–F": 1.873}, "bond_order": 0.8, "relaxed_force_constant_N_per_m": 454, "ligand's_intrinsic_charge_e": -0.48}, {"ligand": "F", "count": 3, "distances_Å": {"Ta–F": 1.839}, "bond_order": 0.87, "relaxed_force_constant_N_per_m": 495, "ligand's_intrinsic_charge_e": -0.44}], "angles_degrees": {"F–Ta–F": [90, 120, 180]}, "centre's_charge_e": {"intrinsic": 2.27, "Bader": 3.25}, "dipole_moment_D": 0.01, "highest_filled_level_eV": -12.26, "orbital_gap_eV": 9.85, "zero_point_energy_kJ_per_mol": 29.5, "entropy_at_298_K_J_per_mol_K": 350, "strongest_harmonic_infrared_bands_[cm⁻¹,km/mol]": [[105, 9], [208, 47], [241, 27], [664, 292], [715, 344]], "atoms_Å": "Ta 0.000 0.000 0.000; F 1.099 0.159 1.508; F -1.099 -0.156 -1.509; F -0.525 1.751 0.200; F -0.945 -1.343 0.828; F 1.469 -0.407 -1.029"}}, {"species": "MeNH2", "name": "methylamine", "formula": "CH5N", "smiles": "CN", "spin": "singlet"}], "run_times": ["search over shapes, conformers and spins, with the learned potential OrbMol-v2, 3 runs (6 to 13 atoms): 12 to 50 s each on 4 vCPUs (AMD EPYC, Intel Xeon).", "PBE0-D3(BJ) relaxations and vibrations, in our DFT code (13 atoms): 440 s on 8 vCPUs (AMD EPYC).", "single points in four functionals, with PBE0's charges and bond orders, in our DFT code (13 atoms): 96 s on 8 vCPUs (AMD EPYC).", "PBE0-D3(BJ) relaxations and vibrations, in our DFT code, 2 runs (6 to 7 atoms): 18 to 264 s each on 4 vCPUs (AMD EPYC).", "single points in four functionals, with PBE0's charges and bond orders, in our DFT code, 2 runs (6 to 7 atoms): 11 to 43 s each on 4 vCPUs (AMD EPYC).", "PBE0 single points without and with spin–orbit coupling, in our DFT code, 3 runs (6 to 13 atoms): 3 to 20 s each on 4 vCPUs (AMD EPYC).", "CCSD(T) in a triple-zeta basis, and MP2 in a quadruple-zeta one, in our DFT code, 2 runs (6 to 13 atoms): 29 to 319 s each on 16 vCPUs (AMD EPYC).", "CCSD(T) in a triple-zeta basis, and MP2 in a quadruple-zeta one, in our DFT code (7 atoms): 5 s on 4 vCPUs (AMD EPYC).", "PBE0-D3(BJ) single points of the two unrelaxed fragments, in our DFT code (6 atoms): 19 s on 4 vCPUs (AMD EPYC)."]}